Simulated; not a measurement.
{"formula": "NbO", "space_group": "Pm-3m", "property": "dilute substitutional solute", "of": {"solute": "Ga"}, "method": {"name": "r²SCAN supercell, relaxed in a fixed cell and corrected for its strain", "program": "dft", "known_error": "In pure non-magnetic metals, plain r²SCAN missed 22 measured heats of solution by 0.13 eV on average and up to 0.5, 32 changes of volume by 0.6 Å³ and up to 3.8, with transition metals' the worst, and 18 bindings with a vacancy by 0.07 eV and up to 0.2, and all three heats at saturation were 0.3 to 0.7 eV too high; no compound was checked."}, "notes": ["One atom of Ga took the place of one of Nb or O in a supercell of 54 atoms that repeats every 9.4 Å, and the atoms were relaxed in the fixed cell. Each of two unlike sites was calculated."], "structure": {"cell": {"a": 4.217}, "sites": [["Nb", "3c", 0, 0.5, 0.5], ["O", "3d", 0.5, 0, 0]], "relaxed_in": "r²SCAN", "starting_structure": "a measured one from the Crystallography Open Database"}, "values": {"replaces": "Nb", "heat_of_solution_from_its_element_eV": 1.59, "chemical_potential_of_the_replaced_atom_for_that_heat_from_its_element_eV": -0.38, "heat_of_solution_at_saturation_eV": 2.15, "change_of_volume_Å3_per_solute_atom": 1.3, "strongest_binding_with_a_neighbouring_vacancy_eV": 0.96, "that_vacancy_is_of": "O"}, "ground_state": {"method": "r²SCAN", "program": "dft", "energy_above_hull_meV_per_atom": 0, "magnetic_order": "none"}, "notes_on_the_results": {"notes": ["Its heat of solution on Nb is 1.59 eV, counted from α-Ga (space group Cmce). That is for the growth of the host that favours the solute most, with a chemical potential, counted from the element at 0 K, of −0.38 eV for Nb, in equilibrium with solid Nb₂O₃ (structure by analogy). The heat would be 4.24 eV on O, in the growth that favours each. So those differences needn't be site preferences. The Ga prefers the site of Nb to that of O by 3.02 eV where the host is grown poorest in Nb, and the site of Nb to that of O by 2.27 eV where it is poorest in O. At saturation the heat on Nb is 2.15 eV, with chemical potentials, counted from the elements at 0 K, of −0.56 eV for Ga and −0.38 eV for Nb, in equilibrium with solid Nb₃Ga₂ from the Materials Project and solid Nb₂O₃ (structure by analogy). That heat depends on how stable solid Nb₂O₃ really is, for which only a predicted structure was used. The higher the heat at saturation, the less dissolves.", "With the Ga on Nb, relaxing moves the nearest atoms: 4 O by 0.14 Å outwards. The Ga stays on the site, and as nearest neighbours has 4 O at 2.25 Å. By the cell's stress and the host's bulk modulus, each atom of Ga would swell the crystal by 1.3 Å³, or 10% of a mean atom's volume. This state has no moments, and no run started with one on the solute.", "On O the Ga would change the volume by +10.2 Å³, ends 1.00 Å off the site, and has 4 Nb at 2.46 Å and 4 O at 2.63 Å.", "Its binding energy with a vacancy of O at 2.11 Å is 0.96 eV, so they attract. There the Ga, which is on Nb, moves 0.45 Å towards the empty site, which is 21% of the way. With other neighbours it is 0.09 eV for Nb at 2.98 Å. Each is counted from the solute and the vacancy in cells of their own, with every cell corrected for its strain. A lone vacancy takes 1.19 eV on Nb and 2.02 eV on O, in the growth for which the heat of solution is given. The vacancies' order may differ at other chemical potentials. No other form of a vacancy was sought, such as one in which another element's atom has moved in or two neighbours have bonded, and that can be much cheaper. A vacancy of O is rare on its own, as it takes over 0.3 eV more than the cheapest. But at its best place beside the Ga it's cheaper than any lone vacancy, and no other there is over 0.3 eV cheaper still, so its binding counts.", "No site between the atoms was calculated. Each cell without a vacancy was relaxed again after the Ga had been pushed 0.3 Å off its place, so that no symmetry could hold it. That lowered the cell's energy by 0.67 eV for the lone Ga on O, and the results above are for that form. The cells with a vacancy kept their starting symmetry. A lower form may still have been missed. Zero-point motion and the entropy of vibrations are left out."]}, "run_times": {"this_property": ["Choice of a supercell: 3 s on 16 vCPUs (Intel Xeon).", "r²SCAN single point, 15 runs: from 18 s (6 atoms, 1,944 k-points) to 3.2 min (53 atoms, 6×6×6 k-mesh) on 16 vCPUs (AMD EPYC), summing to 21 min.", "r²SCAN relaxation in a fixed cell, 12 runs (3×3×3 k-mesh): from 28 s (54 atoms, 4 steps) to 58 s (53 atoms, 7 steps) on 16 vCPUs (AMD EPYC), summing to 7.8 min.", "r²SCAN relaxation in a fixed cell, 3 runs (54 atoms, 3×3×3 k-mesh): from 97 s (4 steps) to 3.6 min (8 steps) on 16 vCPUs (Intel Xeon), summing to 8.2 min.", "r²SCAN single point (54 atoms, 3×3×3 k-mesh, spin-polarised): 4.2 min on 4 vCPUs (Intel Xeon).", "r²SCAN single point (54 atoms, 6×6×6 k-mesh): 9.7 min on 16 vCPUs (Intel Xeon).", "Together these used 13 vCPU-hours.", "Its runs, timed or not, include those on the perfect crystal, but not any shared ones behind its elements' energies and its competing phases."]}}